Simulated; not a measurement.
{"formula": "Hf5Ir3", "space_group": "P6_3/mcm", "property": "Bader charges", "method": {"name": "r²SCAN, with Bader's analysis of the density", "program": "our DFT code", "known_error": "In our tests on over 100 crystals, our DFT code's and VASP's mean charges of an element differed by 0.01 e in the median, and by about 0.3 e at most, in perchlorates, where our DFT code's match a calculation with all the electrons."}, "notes": ["A Bader charge is not an oxidation state: in a salt it's usually smaller, and in an alloy it also counts how the atoms share the space.", "Our own script averages the atoms' charges, and gives any maximum of the density on a bond between two like atoms of a non-metal or metalloid to those atoms.", "Electrons between the atoms, as in an electride, count as an atom's unless the density has a maximum there.", "The values leave out spin–orbit coupling.", "The remaining notes are on the crystal's structure and ground state.", "A real form can lie above another if it is made at high pressure or temperature. DFT can also misrank two forms, as r²SCAN puts rutile above anatase, and hcp Co above bcc."], "caution": "The crystal's structure or ground state is in some doubt; see the notes after the results.", "values": {"mean_charges_e": {"Hf": 1.45, "Ir": -2.42}, "mean_basin_volumes_Å3": {"Hf": 14.6, "Ir": 25.8}}, "structure": {"cell": {"a": 7.943, "c": 5.5}, "sites": [["Hf", "4d", "1/3", "2/3", 0], ["Hf", "6g", 0.241, 0, 0.25], ["Ir", "6g", 0.5999, 0, 0.25]], "relaxed_in": "r²SCAN", "starting_structure": "a calculated one from the Materials Project"}, "ground_state": {"method": "r²SCAN", "program": "our DFT code", "energy_above_hull_meV_per_atom": 18, "magnetic_order": "none"}, "notes_on_the_results": {"notes": ["The remaining notes are on the crystal's structure and ground state.", "Another structure of this formula, one from the Materials Project in space group P6_122, lies 15 meV per atom below the crystal."]}, "run_times": {"this_property": ["Our DFT code, r²SCAN single point with Bader charges (16 atoms, 441 k-points): 76 s on 4 vCPUs (AMD EPYC)."]}}